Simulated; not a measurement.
{"formula": "TlBaCeBr6", "space_group": "P-31c", "property": "band gap", "method": {"name": "HSE06, without phonons or spin–orbit coupling", "program": "dft", "known_error": "We have no test on such magnets, and in our tests on 44 magnetic insulators of 3d metals HSE06 missed the measured gap by 0.7 eV on average."}, "notes": ["The least direct gap is taken within one spin.", "Spin–orbit coupling, which is left out, may narrow this gap.", "In our tests on 202 insulators with thallium, it took 0.15 eV off the gap in the median, and up to 1.0.", "The remaining notes are on the crystal's structure and ground state.", "r²SCAN+U can choose the wrong magnetic order, or give one to a crystal that really has none."], "caution": "The crystal's structure or ground state is in some doubt; see the notes after the results.", "structure": {"cell": {"a": 8.079, "c": 13.365}, "sites": [["Tl", "2b", 0, 0, 0], ["Ba", "2c", "1/3", "2/3", 0.25], ["Ce", "2d", "2/3", "1/3", 0.25], ["Br", "12i", 0.0284, 0.3719, 0.6271]], "relaxed_in": "r²SCAN+U (U = 1 eV on Ce)", "starting_structure": "a calculated one from the Alexandria database"}, "values": {"band_gap_eV": 4.63, "gap_type": "between opposite spins", "valence_top_at": "Γ", "conduction_bottom_at": "M", "least_direct_gap_eV": 4.69, "least_direct_gap_at": "Γ", "band_gap_with_spin_orbit_eV": null, "sizes_of_the_largest_moments_within_atomic_spheres_μB": {"Ce": 0.99}}, "ground_state": {"method": "r²SCAN+U", "program": "dft", "energy_above_hull_meV_per_atom": 62, "band_gap_eV": 2.14, "band_gap_with_spin_orbit_eV": 2.04, "magnetic_order": "ferromagnetic", "kind_of_order_is_decided_in_this_method": false}, "notes_on_the_results": {"notes": ["The valence top is in the minority spin, and the conduction bottom in the other.", "HSE06 with spin–orbit coupling isn't set up here for magnets. The change that the coupling makes in r²SCAN+U would leave a gap of 4.54 eV, but what it does to this partly filled shell there needn't hold in HSE06.", "The remaining notes are on the crystal's structure and ground state.", "The magnetic order is undecided, since the lowest states are too close to rank with confidence. The spins lie 8.1 Å or more apart and hardly couple, so they would be paramagnetic at all but the lowest temperatures."]}, "run_times": {"this_property": ["HSE06 single point with band energies (18 atoms, 12 k-points, bands at 2 k-points, spin-polarised): 5.3 min on 16 vCPUs (Intel Xeon)."]}}